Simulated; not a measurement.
{"formula": "LaFeGa6", "space_group": "P4/mmm", "property": "altermagnetism and spin splitting", "method": {"name": "r²SCAN", "program": "dft", "known_error": "Its classing of a given order agreed with a second analysis for all 137 antiferromagnets in our tests, so it is as sure as the calculated order and structure."}, "notes": ["In the calculated order, spins are opposed in all of the Fe–Fe pairs at 4.32 Å and in none at 6.11 Å. The real crystal's pattern can be another.", "The remaining notes are on the crystal's structure and ground state.", "r²SCAN puts the magnetic metals Cr, Fe and Co too low in energy beside many of their compounds, so one that has been made can seem unstable, most of all where that element is among its competing phases.", "r²SCAN can give a metal moments that are too large, or that the real one lacks, and can choose the wrong order."], "structure": {"cell": {"a": 4.32, "c": 7.935}, "sites": [["La", "1a", 0, 0, 0], ["Fe", "1b", 0, 0, 0.5], ["Ga", "2h", 0.5, 0.5, 0.1527], ["Ga", "4i", 0, 0.5, 0.3342]], "relaxed_in": "r²SCAN", "starting_structure": "a calculated one from the Open Quantum Materials Database"}, "values": {"is_altermagnet": false, "largest_spin_moment_within_a_sphere_μB": 2.31}, "ground_state": {"method": "r²SCAN", "program": "dft", "energy_above_hull_meV_per_atom": 16, "magnetic_order": "antiferromagnetic"}, "notes_on_the_results": {"notes": ["It isn't an altermagnet, since a translation takes one spin's atoms to the other's, which makes the two spins' bands the same at every k-point. None of the orders that were searched is one."]}}